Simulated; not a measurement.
{"step": "HMe-amd* → Me-amd* + H*", "abbreviations": {"HMe-amd": "N,N'-dimethylacetamidine, C4H10N2", "Me-amd": "N,N'-dimethylacetamidinate, C4H9N2"}, "face": "NiAl(100)", "about": "Part of a network of reactions for the thermal atomic layer deposition of NiAl on itself. The slab was cut from the crystal at rev-vdW-DF2's lattice (a = 2.881 Å), and is 8.6 Å thick, with its lowest 57% of atoms held and Al outermost. In rev-vdW-DF2 its surface energy is 26% above that of the lowest face that was tried, (110), at chemical potentials midway between those of the film's equilibria with its two neighbouring solids. In rev-vdW-DF2's tests of this slab with Cl, CO and an adatom, a finer k-mesh than the energies' moved an energy of adsorption by up to 0.02 eV (1.4%), a wider cell (where the site was the same) by 0.007 eV (0.4%), and more held layers by 0.03 eV (1.9%), where the percentages are of those energies' mean size.", "method": "Plane-wave PAW DFT in our DFT code. rev-vdW-DF2 made the structures and vibrations, from starts that learned potentials proposed, and r²SCAN+rVV10, optB88-vdW and RPBE are single points on those structures. optB88-vdW is close kin to rev-vdW-DF2, so their agreement shows little, and RPBE has no dispersion, so it binds large fragments too weakly. A star marks what is adsorbed. Each fragment is alone in its cell on a clean face, where a film that grows is crowded and rough. Energies are electronic, with no zero-point energy unless they say so. The slab is Al48Ni36, with its lowest 48 atoms held, in a cell of 1.00 nm² by 27.5 Å, with a dipole correction. Its k-mesh is 2×2 shifted for structures and 3×3 shifted for energies, which are extrapolated from a Gaussian smearing of 0.2 eV. Each energy had a search for lower electronic states. rev-vdW-DF2's also tested for a magnet, and the other methods have spin only where it found one. Wavenumbers are with the slab held still, so by the reduced mass the stretch of a bond to one of its atoms is too low, by up to about half where that atom is much the lighter. Reactants and products are each at their lowest found, and apart, from runs that aren't among those timed here. Free molecules and solids were relaxed in rev-vdW-DF2 too, in cells and meshes of their own, and each method has one cutoff for them and the slab. Atoms count as bonded within 1.22 times the sum of their covalent radii plus 0.1 Å, and hollows of different stacking aren't told apart.", "search": "The learned potential PET-MAD began 18 scans and 40 guesses with the bonds half made, and refined the lowest, which it also tried at 24 other places. Another learned potential climbed from 32 copies of the lowest tops. DFT tried 2 of the lowest paths, and a lower one may exist. Moves between sites and conformers are taken to be faster than the step. One calculator jumped between all these structures, which is the likely cause of any warning on its trajectory's energy.", "known_errors": ["Against 15 barriers of small molecules on Ru, Rh, Ir and NiAl, derived from measurements (three are those of functionals that match molecular beams, one of them RPBE), the mean absolute error was 0.41 eV (46% of the mean size) in rev-vdW-DF2, 0.50 (55%) in r²SCAN+rVV10, 0.35 (39%) in optB88-vdW and 0.16 (18%) in RPBE. On average rev-vdW-DF2 put the 7 from the gas 0.56 eV (77%) too low, the 5 splittings on the surface 0.29 eV (31%) too low and the 3 recombinations 0.28 eV (22%) too high. In rev-vdW-DF2, 29 differences between them of over 0.2 eV (0.87 on average) were 58% off, and 86% had the right sign. So rev-vdW-DF2 missed our pass mark (0.2 eV and 25%, with differences under 50% off and 85% right in sign). RPBE met it. Trends between faces are barely tested. No measured case had a halogen, a precursor or a large ligand, or was on Mo or a silicide.", "A random 162 steps were searched again on PET-MAD alone, about three times as hard and from another seed. In rev-vdW-DF2 its top was over 0.1 eV lower (about 14% of a typical barrier) in 24, and that much higher in 11. Only 10 of the lower ones were converged saddles that lead to the products, and those were at most 0.5 eV lower.", "As a test of the program alone, VASP made r²SCAN+rVV10 single points on the same structures for 1099 steps of smaller fragments without spin. Its barriers differed from our DFT code's by a mean 0.004 eV (0.6% of their mean size), and by at most 0.03."], "outcome": "The top is a saddle that was converged on DFT's forces, with a negative curvature along its mode. DFT relaxations from its two sides gave the structures before and after it. Those could stop at 0.05 eV/Å, so either may be a shelf and no true minimum.", "top_above_the_reactants_eV": {"rev-vdW-DF2": 1.06, "r²SCAN+rVV10": 1.23, "optB88-vdW": 1.04, "RPBE": 1.11, "range": "0.19 eV, 17% of their mean size (0.19 eV without RPBE)"}, "top_above_the_free_molecule_eV": {"rev-vdW-DF2": -2.13, "r²SCAN+rVV10": -2.23, "optB88-vdW": -2.25, "RPBE": -0.62, "range": "1.63 eV, 90% of their mean size (0.12 eV without RPBE)", "signs": "agree"}, "reaction_energy_eV": {"rev-vdW-DF2": -0.28, "r²SCAN+rVV10": -0.19, "optB88-vdW": -0.42, "RPBE": -0.26, "range": "0.23 eV, 80% of their mean size (0.23 eV without RPBE)", "signs": "agree"}, "rates": {"about": "By transition-state theory, at kT/h over the highest in free energy of the top and the two sides, with no tunnelling, diffusion or count of equivalent paths. Where two fragments meet, a constant is per site, and is to be multiplied by both coverages. The adsorbate's atoms vibrate harmonically on a rigid slab, with imaginary modes and those under 50 cm⁻¹ raised to that, which understates the entropy of what is loosely bound.", "°C": [200, 300, 400], "forward": {"rev-vdW-DF2_zero_point_change_to_the_top_eV": -0.25, "rev-vdW-DF2_prefactor_over_the_top_at_300_°C_per_s": "1.5e+13", "log10_rate_constant_per_s": {"rev-vdW-DF2": [4.4, 6.0, 7.2], "r²SCAN+rVV10": [2.7, 4.6, 5.9], "optB88-vdW": [4.6, 6.2, 7.3], "RPBE": [3.9, 5.6, 6.8], "range": [1.9, 1.6, 1.4], "range_without_RPBE": [1.9, 1.6, 1.4]}}, "backward": {"rev-vdW-DF2_zero_point_change_to_the_top_eV": -0.06, "rev-vdW-DF2_prefactor_over_the_top_at_300_°C_per_s": "6.9e+12", "log10_rate_constant_per_s": {"rev-vdW-DF2": [-0.9, 1.6, 3.3], "r²SCAN+rVV10": [-1.6, 0.9, 2.7], "optB88-vdW": [-2.1, 0.5, 2.4], "RPBE": [-1.2, 1.3, 3.1], "range": [1.2, 1.1, 0.9], "range_without_RPBE": [1.2, 1.1, 0.9]}}, "from_the_gas": {"about": "Of an ideal gas that is trapped at every collision, and then either leaves or takes this step, on 15 sites a nm².", "collisions_per_site_and_s_at_10_Pa": [8700.0, 7900.0, 7300.0], "log10_chance_per_collision": {"rev-vdW-DF2": [0.0, 0.0, 0.0], "r²SCAN+rVV10": [0.0, 0.0, 0.0], "optB88-vdW": [0.0, 0.0, 0.0], "RPBE": [0.0, -0.3, -0.9], "range": [0.0, 0.3, 0.9], "range_without_RPBE": [0.0, 0.0, 0.0]}}}, "in_rev-vdW-DF2": {"apart": {"HMe-amd*": "N to 2 Al; C to 1 Al; N to 1 Al", "Me-amd*": "N to 2 Al (×2); C to 1 Al", "H*": "H to 1 Al"}, "along_the_path": {"before": {"eV_against_the_top_on_the_structures_mesh": -1.08, "parting_N11–H12_Å": 1.03, "bonded": "N to 2 Al; C to 1 Al; N to 1 Al"}, "top": {"eV_against_the_top_on_the_structures_mesh": 0.0, "parting_N11–H12_Å": 1.56, "bonded": "N to 2 Al; C to 1 Al; N to 1 Al; H to 1 Al"}, "after": {"eV_against_the_top_on_the_structures_mesh": -1.26, "parting_N11–H12_Å": 3.71, "bonded": "N to 2 Al (×2); C to 1 Al; H to 1 Al"}}, "at_the_top": {"bonds_to_the_slab_Å": {"N5–Al(s)": [2.0, 2.08], "C6–Al(s)": [2.11], "N11–Al(s)": [1.9], "H12–Al(s)": [1.95]}, "own_bonds_Å": {"C1–N5": 1.49, "N5–C6": 1.57, "C6–C7": 1.52, "C6–N11": 1.47, "N11–C13": 1.46}, "bader_charge_e": -2.4, "bader_charges_e": {"C1": 0.28, "N5": -1.45, "C6": -0.02, "C7": 0.02, "N11": -1.25, "C13": 0.32}, "work_function_eV": {"clean": 4.22, "with_it": 3.66}, "largest_move_of_a_slab_atom_Å": 0.25, "wavenumbers_cm-1": "1315i 108 127 138 164 217 230 242 259 270 289 343 348 364 501 545 634 677 767 801 957 979 1011 1035 1063 1088 1099 1108 1128 1168 1348 1383 1394 1420 1426 1431 1442 1448 1458 2891 2909 2915 2950 2968 2972 2983 2986 2995", "structure_Å": "C1 0.00 0.00 2.70; H2 -0.76 0.75 2.41; H3 0.74 0.50 3.35; H4 -0.51 -0.79 3.28; N5 0.62 -0.53 1.46; C6 1.77 -1.58 1.71; C7 1.50 -2.40 2.96; H8 0.55 -2.94 2.88; H9 2.30 -3.16 3.06; H10 1.47 -1.82 3.89; N11 3.08 -0.91 1.71; H12 4.30 -1.85 1.45; C13 3.50 -0.11 2.86; H14 3.32 -0.63 3.81; H15 4.58 0.08 2.77; H16 2.99 0.87 2.89; Al(s) 1.01 0.92 0.03; Al(s) -0.55 -1.26 0.01; Al(s) 1.83 -2.79 -0.02; Al(s) 3.45 -0.47 -0.10; Al(s) 5.73 -2.11 0.16"}}, "notes": ["No barrier was sought between the gas and its adsorbed state."], "run_times": ["a search for a fragment's poses with the learned potential PET-MAD (100 atoms): 564 s on 16 vCPUs (AMD EPYC).", "a search for a step's saddles with the learned potential PET-MAD (100 atoms): 475 s on 16 vCPUs (AMD EPYC).", "rev-vdW-DF2 search for a saddle and its ends in our DFT code, with the learned potential PET-MAD choosing the steps (100 atoms): 754 s on 16 vCPUs (Intel Xeon).", "rev-vdW-DF2 relaxation of a slab in our DFT code (84 atoms): 53 s on 16 vCPUs (Intel Xeon).", "rev-vdW-DF2 single point on a slab in our DFT code, with a search for lower electronic states, 3 runs (84 to 100 atoms): 37 to 549 s each on 16 vCPUs (AMD EPYC, Intel Xeon).", "r²SCAN+rVV10 single point on a slab in our DFT code, with a search for lower electronic states, 2 runs (84 to 100 atoms): 130 to 174 s each on 16 vCPUs (AMD EPYC).", "optB88-vdW single point on a slab in our DFT code, with a search for lower electronic states, 2 runs (84 to 100 atoms): 40 to 73 s each on 16 vCPUs (AMD EPYC, Intel Xeon).", "RPBE single point on a slab in our DFT code, with a search for lower electronic states, 2 runs (84 to 100 atoms): 44 to 62 s each on 16 vCPUs (Intel Xeon).", "searches for saddles and their ends with a learned potential, and not DFT (100 atoms): 13 s on one shared H100.", "rev-vdW-DF2 force constants of an adsorbate by finite differences in our DFT code, 3 runs (100 atoms): 502 to 1,666 s each on 16 vCPUs (AMD EPYC, Intel Xeon)."]}